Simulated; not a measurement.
{"formula": "Ba7Sr4Ca", "space_group": "C2/m", "property": "magnetic moments under pressure", "method": {"name": "r²SCAN, from cells of slightly less and more volume with the shape and atoms relaxed, at 0 K", "program": "dft", "known_error": "In our tests of r²SCAN on three strongly magnetic metals, the net moment's fall with pressure was within 12% of the measured one in two of them, but three times too small in YFe₂, and in 29 crystals whose d ln m/d ln V was 1 or more, another meta-GGA found no magnetic order in half, and typically differed by a factor of two in the rest."}, "caution": "The crystal's structure or ground state is in some doubt; see the notes after the results.", "structure": {"cell": {"a": 11.919, "b": 7.077, "c": 17.304, "beta": 92.98}, "sites": [["Ba", "2a", 0, 0, 0], ["Ba", "4i", 0.0037, 0, 0.2571], ["Ba", "4i", 0.335, 0, 0.4233], ["Ba", "4i", 0.3385, 0, 0.1674], ["Sr", "4i", 0.328, 0, 0.9166], ["Sr", "4i", 0.3292, 0, 0.6695], ["Ca", "2c", 0, 0, 0.5]], "relaxed_in": "r²SCAN", "starting_structure": "a calculated one from the Alexandria database"}, "values": {"log_moment_slope_with_log_volume": 0.05, "hydrostatic_bulk_modulus_GPa": 9.8}, "ground_state": {"method": "r²SCAN", "program": "dft", "energy_above_hull_meV_per_atom": 11, "magnetic_order": "antiferromagnetic"}, "notes_on_the_results": {"notes": ["With 2% less and more volume (steps of 0.02 in ln V), and the shape and atoms relaxed, in the same magnetic order, the pressure changes by +0.20 and −0.19 GPa, which is a bulk modulus of 9.8 GPa. Each 1% of volume changes a by 0.31%, b by 0.36% and c by 0.33%, and the angles too.", "The integral of the spin density's size, which is 0.59 μB per atom, changes by −0.15% when squeezed and by +0.05% when stretched, so d ln m/d ln V is 0.05.", "The remaining notes are on the crystal's structure and ground state.", "The crystal's relaxation began in space group P-3m1 with 12 atoms in the primitive cell, and didn't keep that symmetry.", "DFT often gives a metal weak moments that the real one lacks, so this one's may not be real."]}, "run_times": {"this_property": ["r²SCAN relaxation in a fixed cell, 7 runs (24 atoms, 60 k-points, spin-polarised): from 2.0 min (2 steps) to 6.0 min (3 steps) on 16 vCPUs, summing to 24 min."]}}